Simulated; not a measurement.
{"formula": "InVO4", "space_group": "I4_1/amd", "property": "electronic permittivity and Born charges", "method": {"name": "HSE06 perturbation theory, with the ions held, on the structure from r²SCAN", "program": "dft", "known_error": "In our tests of HSE06 on 19 crystals without moments, the electronic permittivity was typically 2% from the measured one, and at worst 35% too low."}, "notes": ["The indices and the reflectance, at normal incidence, hold well below the gap and above the vibrations, and the polarisability is by Clausius and Mossotti's relation. A single permittivity is a mean over directions, and the single index and the reflectance follow from the mean electronic permittivity. The principal indices are listed lowest first, and the birefringence is their spread.", "Tensors have x along a and y in the plane of a and b, and a Born tensor is that of the atom at its site's listed position, with a row for each direction of the field.", "The structure's stability wasn't tested in HSE06.", "The remaining notes are on the crystal's structure and ground state.", "In our tests on thirteen oxides of pentavalent V, the gap in r²SCAN was from 13% narrower than the measured one to 30% wider, and more often wider."], "values": {"electronic_permittivity": 4.21, "refractive_index": 2.05, "principal_refractive_indices": [2.009, 2.009, 2.134], "birefringence": 0.125, "reflectance_below_the_gap": 0.119, "electronic_polarisability_Å3_per_formula_unit": 9.05, "electronic_permittivity_tensor": [[4.04, 0, 0], [0, 4.04, 0], [0, 0, 4.56]], "born_charges_e": [{"site": "In", "mean": 4.34, "tensor": [[4.1, 0, 0], [0, 4.1, 0], [0, 0, 4.81]]}, {"site": "V", "mean": 4.21, "tensor": [[3.89, 0, 0], [0, 3.89, 0], [0, 0, 4.84]]}, {"site": "O", "mean": -2.14, "tensor": [[-0.91, 0, 0], [0, -3.08, -1.42], [0, -1.45, -2.41]]}]}, "structure": {"origin_choice": 2, "cell": {"a": 6.807, "c": 6.33}, "sites": [["In", "4a", 0, 0.75, 0.125], ["V", "4b", 0, 0.25, 0.375], ["O", "16h", 0, 0.0551, 0.2051]], "relaxed_in": "r²SCAN", "starting_structure": "a calculated one from the Open Quantum Materials Database"}, "ground_state": {"method": "r²SCAN", "program": "dft", "energy_above_hull_meV_per_atom": 61, "magnetic_order": "none"}, "notes_on_the_results": {"notes": ["The remaining notes are on the crystal's structure and ground state.", "The crystal lies 61 meV per atom above another structure of this formula, a measured one (COD 2106117) in space group Cmcm."]}, "run_times": {"this_property": ["HSE06 single point (12 atoms, 3×3×3 k-mesh): 9 s on 16 vCPUs (Intel Xeon).", "HSE06 DFPT permittivity and Born charges with their ground state (12 atoms, 3×3×3 k-mesh, further k-points of its own for the field's response): 16 s on 16 vCPUs (AMD EPYC).", "Together these used 6.7 vCPU-minutes."]}}